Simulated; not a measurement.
{"defect": "a vacancy of O", "passivant": "F", "place": "0.9 Å into the amorphous Al₂O₃ from interface 1, amorphous ZrO₂ under amorphous Al₂O₃", "stack": "amorphous ZrO₂ on amorphous Al₂O₃", "series": ["the passivants of one O vacancy (at O201, a vacancy of O) in a stack of amorphous ZrO₂ on amorphous Al₂O₃, by the passivant", "F at the O vacancy of amorphous Al₂O₃ in a stack of amorphous ZrO₂ on amorphous Al₂O₃, by its depth at interface 1, amorphous ZrO₂ under amorphous Al₂O₃", "F, at the vacancy that O201 leaves in a stack of amorphous HfO₂ on amorphous Al₂O₃, and in stacks made from the same glass, by the share of Zr among Hf and Zr"], "model": "The clean cell has 250 atoms and is 11.0 × 11.0 Å in the plane. It repeats 12 Å of amorphous ZrO₂ and 11 Å of amorphous Al₂O₃, with no vacuum. The periodic stack has 12 Å of amorphous ZrO₂ and 11 Å of amorphous Al₂O₃, with two abrupt interfaces and no hydrogen. Both glasses were melted and quenched together, with walls to keep their cations from mixing, on the learned potential NEP89, and then annealed on the learned potential PET-MAD, while a restraint kept the layers from polarising along the normal. This one was chosen from 8 that r²SCAN relaxed, by their energies, gaps, built-in fields and odd coordinations. It was made with Hf, of which Zr then replaced all. r²SCAN aged it by keeping whichever of 294 local disturbances lowered it, and relaxed its atoms and its period at a fixed area. The glass rearranged a little on that replacement, with atoms moving by up to 1.3 Å. It is one model of many possible local structures.", "method": "Plane-wave PAW DFT in our DFT code, with waves that fade out about a cutoff of 510 eV and end at 561, the one k-point (¼, ¼, ¼) and 0.01 eV of Gaussian smearing. The meta-GGA r²SCAN and the screened hybrid HSE06 each relaxed all the atoms, at a fixed lattice. The learned potential PET-MAD, which knows no charge, relaxed 50 starts of the bare defect and 46 with the passivant, and proposed their forms. Rough neutral single points, and then the relaxed states' orbitals, suggested which charges could be stable with the Fermi level between about -0.2 and 5.4 eV on HSE06's scale below. No charge past ±4 was tried, nor past ±2 in a cell that differs from the clean one only by an O atom or an added H. r²SCAN relaxed the likeliest forms, and any that were built by rule, with the charge +2, +1, 0 or −1 when bare and +1, 0 or −1 with the passivant. In each charge that the bare defect or the passivated one held, it also relaxed any new form among the lowest two that another learned potential found from those forms and 32 or more distortions. For the bare and the passivated defect that search had two rounds, whose starts and forms are counted together, repeats included. The second had more and other distortions, and handed up to twice as many forms to r²SCAN. HSE06 relaxed the lowest of them, and further starts. Each charge's lowest state was then solved again with a free spin and a search for lower electronic states. A charge counts only if it stays at the defect, and its periodic images are removed by this study's own solution of Komsa and Pasquarello's model for layered dielectrics. The single points are only of the charges that HSE06 holds. So small a cell can't show a shallow level. A layer's band edges are calculated apart, in the same functional on a k-mesh, and lined up by the potential at its inner atoms. They are the bulk material's, and lack a thin layer's confinement, though a monolayer's are those of the lone sheet. A crystal's have r²SCAN's shift from spin–orbit coupling, which nothing else has, and a glass's lie in the tails of its bands. No energy has vibrations or temperature.", "known_errors": "Against 10 measured activation energies of H₂'s reaction with dangling bonds and of the H's loss, with zero-point terms, HSE06 was 0.35 eV off on average (16% of their size). That missed our marks, but beat predicting no change between like cases. The others' mean misses were: HISS 0.36 eV (17%), r²SCAN 0.39 eV (18%). At the Si and Ge of a channel, its barriers counted from H₂ in the gas were on average 0.33 eV too low (21%), and its energies to free an H atom 0.48 eV too high (18%). Some of the measured barriers count from H₂ dissolved in the oxide, which could move that first error by 0.1 eV (6%) either way. Those are all in Si, SiGe, SiC or SiO₂, and no other material's, passivant's or step's energy was checked. r²SCAN's anharmonic X–H stretches were on average 2.6% from 12 measured ones, some of them on free surfaces. That failed our check, as it did no better between like cases than predicting no change. Against 10 measured levels of dangling bonds at Si and SiC under SiO₂, HSE06 was 0.58 eV off on average (28% of the gap). That failed our check, as it did no better between like cases than predicting no change. On Si its +1/0 levels were on average 0.31 eV too low (28%), and its 0/−1 levels 0.13 eV too high (12%). On SiC those of a C adatom over a second-layer C, which may not be the measured centre, were 2.01 eV too high (62%). Against 46 measured levels of main-group defects in bulk crystals, placed in the middle of such stacks' channels, HSE06 gave a value for 43, and was 0.13 eV off on average (7% of the gap). That missed our marks, but beat predicting no change between like cases. Against 24 measured levels of transition metals placed likewise, HSE06 was 0.18 eV off on average (13% of the gap). That passed our check. Against 9 measured levels in insulators, which are less surely assigned, HSE06 gave a value for 7, and was 0.54 eV off on average (8% of the insulator's calculated gap), mostly too low. That missed our marks, but beat predicting no change between like cases. Against 36 measured valence offsets at insulators, HSE06 was 0.73 eV off on average (36% of their size), mostly too low. That missed our marks, but beat predicting no change between like cases. HSE06's isotropic hyperfine couplings were a median of 22% from 9 measured ones. That missed our marks, but beat predicting no change between like cases. A 4×4 k-mesh moved r²SCAN's formation energies of seven defects by up to 0.03 eV (about 1%) in a stack on Si that is 12 Å wide, and a Si vacancy's by 0.18 eV (about 5%) in one of 11 Å. The search for forms had one round unless the method says two, and it can miss a lower one, above all in a glass. After one round, a harder search put some charge over 0.1 eV lower in r²SCAN in 18 of 70 random defects, by 0.55 eV on average (19% of those formation energies) and up to 1.3. After two, a third round did so in 8 of 50 others, by 0.47 eV on average (23% of those formation energies) and up to 1.0. A state with fewer than two unpaired electrons had our DFT code's light search for lower electronic states, and its standard one lowered none of 180 such states. In 139 defects, VASP's r²SCAN levels on the same structures differed by 0.02 eV on average (0.8% of the first layer's HSE06 gap). In 73 cases drawn at random, a wider search from another seed found a passivated form over 0.1 eV lower in r²SCAN for 21, by up to 3.44 eV (74% of its binding energy). In 69 cases, VASP's r²SCAN binding energy on the same structures differed by 0.03 eV on average (0.5%).", "notes": ["The lone interstitial: In HSE06's charge −1 it brings the new bonds O71–Al121, O113–Al122, O115–Al168, Al166–F251 and Al169–F251. Charge +1 is lower in part of the gap, with holes in a new bond between two of the stack's anions beside the F.", "Bare: In HSE06 these atoms have left their sites in the clean stack, by up to 1.7 Å: in charge +2, +1 and 0, O208. The energies and levels of such a charge include that rearrangement.", "Bare: In HSE06's charge +2, +1 and 0 the stack has rebonded well beyond the defect, and an atom over 5 Å away has moved by over 1 Å. Its energy and levels include that rearrangement.", "Bare: No vacancy was annealed. An ionic glass can close up around an ionised one, so charge +2 may reach lower forms, which would raise its levels. In two bulk cells of amorphous IGZO, anneals gained 0.5 to 0.9 eV, though much of that may have been the glass's own ageing.", "With the passivant: A level within about 1 eV of an edge of amorphous Al₂O₃ may be that of a carrier which the glass traps by itself, beside the defect.", "Bare: In HSE06's charge +2 the atoms that have moved or rebonded reach nearly or right across the cell, so that form may need its own periodic images. "], "conventions": "Edges, levels and orbitals count from each functional's own valence edge of amorphous ZrO₂, where that layer comes nearest to the bare defect, though a lone interstitial inside that layer counts from the edge at its own place. A built-in field makes that edge vary with depth, which moves any energy that changes the charge. A binding energy is what it takes to remove the passivant, and a reaction energy is negative where passivation gives energy off. An energy at an edge or at mid-gap has the Fermi level there in amorphous ZrO₂, and each defect in its lowest held charge. Atoms keep their numbers in the clean stack, added ones follow those, and z runs across the layers. Each near atom is at its periodic image nearest the defect, so a bond may cross the cell's edge. An IAO charge is an atom's charge in our DFT code's intrinsic atomic orbitals.", "band_edges_eV": {"HSE06": {"amorphous ZrO₂": {"valence": 0.0, "conduction": 5.06}, "amorphous Al₂O₃": {"valence": -0.02, "conduction": 5.42}}, "HISS": {"amorphous ZrO₂": {"valence": 0.0, "conduction": 5.85}, "amorphous Al₂O₃": {"valence": -0.09, "conduction": 6.42}}, "TASK": {"amorphous ZrO₂": {"valence": 0.0, "conduction": 4.67}, "amorphous Al₂O₃": {"valence": 0.06, "conduction": 6.17}}, "r²SCAN": {"amorphous ZrO₂": {"valence": 0.0, "conduction": 3.99}, "amorphous Al₂O₃": {"valence": 0.07, "conduction": 4.44}}}, "binding_energy_eV": {"against a free F atom": {"with both in charge +1": {"HSE06": 7.0, "HISS": 7.29, "r²SCAN": 7.18}, "with both in charge 0": {"HSE06": 5.96, "HISS": 6.2, "r²SCAN": 6.31}, "at the valence edge": {"HSE06": 2.45, "HISS": 2.03, "r²SCAN": 3.62}, "at mid-gap": {"HSE06": 4.98, "HISS": 4.96, "r²SCAN": 5.62}, "at the conduction edge": {"HSE06": 5.96, "HISS": 6.2, "r²SCAN": 6.31}}, "against interstitial F, as found at one place 5.5 Å into the amorphous Al₂O₃": {"at the valence edge, with that as the fluoride ion": {"HSE06": 1.9, "r²SCAN": 2.04}, "at mid-gap, with that as the fluoride ion": {"HSE06": 1.9, "r²SCAN": 2.04}, "at the conduction edge, with that as the fluoride ion": {"HSE06": 0.35, "r²SCAN": 0.74}, "at the valence edge, with that in its lowest charge, which in HSE06 is +1": {"r²SCAN": 0.71}}}, "reaction_energy_at_mid-gap_eV": {"exchanging atoms with F₂ molecules": {"HSE06": -4.2, "HISS": -4.31, "r²SCAN": -4.76}, "from HF, giving off 1/2 H₂": {"HSE06": -1.3, "HISS": -1.27, "r²SCAN": -1.94}}, "effect on the gap of amorphous ZrO₂": {"bare, it has a deep level in the gap; with the passivant, it has a deep level in the gap": ["HSE06", "HISS", "TASK", "r²SCAN"]}, "lowest_held_charges_as_the_Fermi_level_rises_through_that_gap": {"bare": {"HSE06": ["+2", "0"], "HISS": ["+2", "0"], "TASK": ["+2", "0"], "r²SCAN": ["+2", "0"]}, "passivated": {"HSE06": ["+1", "0"], "HISS": ["+1", "0"], "TASK": ["+1", "0"], "r²SCAN": ["+1", "0"]}}, "charge_transition_levels_eV": {"bare": {"+2/+1, which are never the lowest together in HSE06": {"HSE06": 4.55, "HISS": 5.26, "TASK": 3.59, "r²SCAN": 3.56}, "+2/0": {"HSE06": 4.11, "HISS": 4.79, "TASK": 3.56, "r²SCAN": 3.29}, "+1/0, which are never the lowest together in HSE06": {"HSE06": 3.66, "HISS": 4.31, "TASK": 3.53, "r²SCAN": 3.02}}, "passivated": {"+1/0": {"HSE06": 4.7, "HISS": 5.4, "TASK": 4.37, "r²SCAN": 3.9}}}, "agreement_of_the_functionals": {"spread_of_the_binding_energy_at_mid-gap": "0.66 eV, or 13% of HSE06's binding energy", "all_give_the_reaction_with_the_elements_one_sign": true}, "bare_at_mid-gap_in_HSE06": [{"charge": "+2", "net_spin_moment_mu_B": 0, "atoms": [{"atom": "Al158", "bonds_angstrom": {"O66": 1.742, "O232": 1.75, "O238": 1.762, "O88": 1.797}, "bond_angles_degrees": [91.3, 99.4, 99.7, 104.3, 114.4, 146.6], "iao_charge": 1.27, "iao_charge_in_the_clean_stack": 1.28}, {"atom": "Al123", "bonds_angstrom": {"O221": 1.742, "O116": 1.758, "O188": 1.803, "O245": 1.83}, "bond_angles_degrees": [87.1, 90.7, 97.8, 104.7, 138.1, 149.4], "iao_charge": 1.35, "iao_charge_in_the_clean_stack": 1.26}, {"atom": "Zr17", "bonds_angstrom": {"O50": 1.959, "O210": 2.053, "O197": 2.075, "O93": 2.131, "O85": 2.15, "O81": 2.236}, "iao_charge": 1.63, "iao_charge_in_the_clean_stack": 1.7}, {"atom": "Zr8", "bonds_angstrom": {"O213": 1.983, "O41": 2.012, "O103": 2.033, "O82": 2.056, "O77": 2.117}, "iao_charge": 1.62, "iao_charge_in_the_clean_stack": 1.59}, {"atom": "O226", "bonds_angstrom": {"Zr15": 2.13, "Zr40": 2.159, "Zr2": 2.205}, "bond_angles_degrees": [91.1, 103.3, 147.8], "iao_charge": -0.82, "iao_charge_in_the_clean_stack": -0.79}, {"atom": "Zr27", "bonds_angstrom": {"O103": 1.998, "O53": 2.039, "O215": 2.052, "O110": 2.207, "O117": 2.234, "O93": 2.491, "O44": 2.605}, "iao_charge": 1.65, "iao_charge_in_the_clean_stack": 1.65}, {"atom": "O192", "bonds_angstrom": {"Zr39": 2.06, "Zr19": 2.084, "Zr23": 2.342}, "bond_angles_degrees": [102.0, 108.3, 141.7], "iao_charge": -0.81, "iao_charge_in_the_clean_stack": -0.81}, {"atom": "Zr39", "bonds_angstrom": {"O74": 2.002, "O197": 2.055, "O192": 2.06, "O94": 2.069, "O83": 2.203, "O178": 2.376}, "iao_charge": 1.63, "iao_charge_in_the_clean_stack": 1.63}], "distances_across_the_defect_angstrom": {"Al158–Zr17": 4.57, "Al123–Zr17": 4.83, "Al158–Al123": 4.91}, "new_bonds_angstrom": {"Zr2–O100": 2.23, "Zr9–O237": 2.38, "Zr22–O83": 2.76, "Zr22–O94": 2.27, "O88–Al158": 1.8, "O95–Al124": 1.87, "O115–Al126": 2.0, "O119–Al149": 1.93, "Al123–O245": 1.83, "Al158–O238": 1.76, "Al159–O224": 2.15, "Al168–O208": 1.86, "Al169–O208": 1.91}, "broken_bonds_angstrom": {"Zr8–O226": 2.98, "Zr27–O192": 3.26, "Zr39–O110": 3.05, "Zr40–O50": 4.05, "O88–Al124": 2.58, "O95–Al155": 2.71, "O100–Al123": 2.83, "Al130–O243": 2.83, "Al134–O238": 2.43, "Al156–O208": 3.13, "Al158–O245": 4.05, "Al159–O208": 3.72}, "largest_move_of_a_host_atom_angstrom": {"within 5 Å": 1.47, "beyond": 1.74}, "included_correction_for_periodic_images_eV": 0.22}], "passivated_in_HSE06": [{"charge": "+1", "net_spin_moment_mu_B": 0, "atoms": [{"atom": "F251", "bonds_angstrom": {"Al158": 1.753, "Zr17": 2.421}, "bond_angles_degrees": [130.4], "iao_charge": -0.53}, {"atom": "Zr40", "bonds_angstrom": {"O90": 1.982, "O104": 2.049, "O179": 2.163, "O47": 2.163, "O89": 2.176, "O226": 2.362, "O111": 2.798}, "iao_charge": 1.63, "iao_charge_in_the_clean_stack": 1.64}, {"atom": "O50", "bonds_angstrom": {"Zr17": 2.022, "Zr15": 2.078, "Zr2": 2.245}, "bond_angles_degrees": [91.9, 104.5, 151.4], "iao_charge": -0.77, "iao_charge_in_the_clean_stack": -0.82}], "new_bonds_angstrom": {"Zr17–F251": 2.42, "Al158–F251": 1.75}, "broken_bonds_angstrom": {"Zr40–O50": 3.21}, "largest_move_of_a_host_atom_angstrom": {"within 5 Å": 0.4, "beyond": 0.17}, "included_correction_for_periodic_images_eV": 0.06, "near_atoms_angstrom": {"F251": [0.0, 0.04, -0.02], "Al158": [-1.07, -1.33, -0.25], "Zr17": [0.89, 1.62, -1.63], "O66": [-1.08, -1.49, -2.01], "O245": [-0.06, -2.73, 0.14], "Al123": [2.36, -1.21, 0.86], "O197": [-0.77, 2.59, -0.8], "O50": [1.53, -0.13, -2.41], "O232": [-2.66, -1.26, 0.62], "O100": [2.85, 0.53, 1.02], "O188": [1.31, -1.8, 2.17], "O221": [2.56, -1.74, -0.8], "O81": [1.39, 2.88, 0.3], "O243": [-0.91, 2.07, 2.32], "Al127": [-0.42, 3.11, 0.98], "O85": [-0.64, 1.17, -3.08], "O238": [-3.26, 0.29, -1.49], "Zr15": [1.43, -2.2, -2.58], "Zr2": [3.71, -0.2, -1.9], "O179": [0.87, -2.01, -4.52], "O226": [3.33, -1.41, -3.58], "O47": [0.41, 0.55, -5.67], "Zr40": [2.21, -0.63, -5.51], "O104": [3.05, 1.19, -5.1], "O89": [0.91, -1.64, -6.93], "O90": [3.47, -1.68, -6.62], "O111": [2.73, 0.78, -7.87]}}, {"charge": "0", "net_spin_moment_mu_B": 1, "atoms": [{"atom": "F251", "bonds_angstrom": {"Al158": 1.751, "Zr17": 2.438}, "bond_angles_degrees": [130.4], "iao_charge": -0.53}, {"atom": "Zr2", "bonds_angstrom": {"O210": 2.062, "O48": 2.081, "O50": 2.187, "O247": 2.208, "O226": 2.22, "O221": 2.241}, "iao_charge": 1.48, "iao_charge_in_the_clean_stack": 1.62}, {"atom": "Zr17", "bonds_angstrom": {"O50": 2.049, "O210": 2.114, "O197": 2.119, "O85": 2.215, "O93": 2.226, "O81": 2.402, "F251": 2.438}, "iao_charge": 1.54, "iao_charge_in_the_clean_stack": 1.7}, {"atom": "Zr40", "bonds_angstrom": {"O90": 2.006, "O104": 2.051, "O47": 2.161, "O179": 2.169, "O89": 2.198, "O226": 2.287}, "iao_charge": 1.63, "iao_charge_in_the_clean_stack": 1.64}, {"atom": "O50", "bonds_angstrom": {"Zr17": 2.049, "Zr15": 2.072, "Zr2": 2.187}, "bond_angles_degrees": [91.3, 99.2, 147.0], "iao_charge": -0.75, "iao_charge_in_the_clean_stack": -0.82}], "new_bonds_angstrom": {"Zr17–F251": 2.44, "Al158–F251": 1.75}, "broken_bonds_angstrom": {"Zr40–O50": 3.04}, "largest_move_of_a_host_atom_angstrom": {"within 5 Å": 0.36, "beyond": 0.2}, "hirshfeld_spins": {"Zr2": 0.33, "Zr17": 0.29, "Zr15": 0.09}, "hyperfine_couplings_MHz": [{"atom": "Zr2", "isotope": "Zr-91", "isotropic": 46.7, "principal_values": [33.5, 40.2, 66.3]}, {"atom": "Zr17", "isotope": "Zr-91", "isotropic": 44.4, "principal_values": [26.8, 47.0, 59.4]}, {"atom": "F251", "isotope": "F-19", "isotropic": 25.1, "principal_values": [17.9, 19.0, 38.3]}, {"atom": "Zr15", "isotope": "Zr-91", "isotropic": 6.2, "principal_values": [3.3, 4.3, 11.1]}], "localised_orbitals": [{"eV": 4.13, "spin": "up", "filling": 1.0, "share_on_the_near_atoms": 0.42, "largest_shares": {"Zr2": 0.27, "Zr17": 0.24, "Zr15": 0.06, "O210": 0.06}}], "included_correction_for_periodic_images_eV": 0.0}], "higher_forms_with_the_passivant": {"charge +1": {"r²SCAN": [{"eV_higher": 0.43, "net_spin_moment_mu_B": 0, "new_bonds_angstrom": {"Zr15–O245": 2.64, "Zr19–O215": 2.22, "Zr31–O103": 2.6, "O50–Al158": 1.91, "Al158–F251": 1.75}, "broken_bonds_angstrom": {"Zr2–O50": 3.81, "Zr13–O44": 3.29, "Zr15–O103": 3.41, "Zr27–O192": 3.2, "Zr33–O215": 3.09, "Zr40–O50": 5.07, "O86–Al161": 2.51, "O88–Al124": 2.55}}, {"eV_higher": 0.59, "net_spin_moment_mu_B": 0, "new_bonds_angstrom": {"Zr15–O245": 2.23, "Zr17–F251": 2.44, "Al123–O245": 1.95, "Al158–O238": 1.82, "Al158–F251": 1.72}, "broken_bonds_angstrom": {"Zr40–O50": 3.45, "Al158–O245": 3.07, "Al159–O245": 2.55}}, {"eV_higher": 0.75, "net_spin_moment_mu_B": 0, "new_bonds_angstrom": {"Zr17–F251": 2.18, "O88–Al158": 1.99, "Al123–F251": 1.96}}]}}, "charges_tried_and_not_held_with_the_passivant": {"HSE06": {"−1": "an electron lay in the stack's own empty states, wholly or in part"}, "r²SCAN": {"−1": "an electron lay in the stack's own empty states, wholly or in part"}}, "run_times": ["r²SCAN relaxation in our DFT code, 46 runs (249 to 251 atoms): 46 to 1,497 s each on 16 vCPUs (AMD EPYC, Intel Xeon).", "search of the defect's forms with the learned potential PET-MAD, 6 runs (249 to 251 atoms): 195 to 506 s each on 16 vCPUs (AMD EPYC, Intel Xeon).", "r²SCAN single point with a search for lower states in our DFT code, 10 runs (249 to 251 atoms): 138 to 806 s each on 16 vCPUs (AMD EPYC, Intel Xeon).", "r²SCAN rough single points on the proposed forms in our DFT code, 13 runs (249 to 251 atoms): 52 to 445 s each on 16 vCPUs (AMD EPYC, Intel Xeon, Intel Xeon 6975P-C).", "relaxations with a learned potential, and not DFT, 16 runs (249 to 251 atoms): 6 to 19 s each on one shared H100.", "HSE06 relaxation in our DFT code (250 atoms): 357 s on 16 vCPUs (AMD EPYC).", "HSE06 single point with a search for lower states in our DFT code (250 atoms): 613 s on 32 vCPUs (AMD EPYC).", "HSE06 relaxation in our DFT code, 12 runs (249 to 251 atoms): 16 to 43 s each on one H100.", "HSE06 single point with a search for lower states in our DFT code, 8 runs (249 to 251 atoms): 36 to 52 s each on one H100.", "HISS single point with a search for lower states in our DFT code, 5 runs (249 to 250 atoms): 54 to 66 s each on one H100.", "HISS single point with a search for lower states in our DFT code (250 atoms): 638 s on 32 vCPUs (AMD EPYC).", "TASK single point with a search for lower states in our DFT code, 5 runs (249 to 250 atoms): 15 to 22 s each on one H100.", "TASK single point with a search for lower states in our DFT code (250 atoms): 159 s on 16 vCPUs (AMD EPYC).", "r²SCAN relaxation in our DFT code, 18 runs (250 to 251 atoms): 11 to 44 s each on one H100.", "r²SCAN single point with a search for lower states in our DFT code, 4 runs (250 to 251 atoms): 13 to 19 s each on one H100."]}